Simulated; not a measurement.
{"formula": "CoO2", "space_group": "C2/m", "property": "Bader charges", "method": {"name": "r²SCAN+U+rVV10 (U = 2.3 eV on Co), with Bader's analysis of the density", "program": "our DFT code", "known_error": "In our tests on over 100 crystals, our DFT code's and VASP's mean charges of an element differed by 0.01 e in the median, and by about 0.3 e at most, in perchlorates, where our DFT code's match a calculation with all the electrons."}, "notes": ["A Bader charge is not an oxidation state: in a salt it's usually smaller, and in an alloy it also counts how the atoms share the space.", "Our own script averages the atoms' charges, and gives any maximum of the density on a bond between two like atoms of a non-metal or metalloid to those atoms.", "The remaining notes are on the crystal's structure and ground state.", "In our tests on oxides, the gap in r²SCAN with a U missed measured ones by 0.5 eV on average, and was about as often too wide as too narrow.", "r²SCAN+U+rVV10 can choose the wrong magnetic order, or give one to a crystal that really has none."], "caution": "The crystal's structure or ground state is in some doubt; see the notes after the results.", "structure": {"cell": {"a": 4.895, "b": 2.783, "c": 5.425, "beta": 126.36}, "sites": [["Co", "2a", 0, 0, 0], ["O", "4i", 0.4726, 0, 0.2129]], "relaxed_in": "r²SCAN+U+rVV10 (U = 2.3 eV on Co)", "starting_structure": "a calculated one from the Materials Project"}, "values": {"mean_charges_e": {"Co": 1.69, "O": -0.84}, "mean_basin_volumes_Å3": {"Co": 6.7, "O": 11.5}}, "ground_state": {"method": "r²SCAN+U+rVV10", "program": "our DFT code", "energy_above_hull_meV_per_atom": 200, "magnetic_order": "antiferromagnetic"}, "notes_on_the_results": {"notes": ["The remaining notes are on the crystal's structure and ground state.", "The crystal's relaxation moved far from the starting structure.", "The crystal's structure is within 0.1 Å of space group R-3m.", "Another structure of this formula, one from our own calculations in space group Pnnm, lies 85 meV per atom below the crystal.", "Another structure of this formula, in space group C2/m, lies 52 meV per atom below the crystal."]}, "run_times": {"this_property": ["Our DFT code, r²SCAN+U+rVV10 single point with Bader charges (6 atoms, 800 k-points, spin-polarised): 15 s on 16 vCPUs (AMD EPYC)."]}}